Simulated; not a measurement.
{"property": "XPS core-level shifts at a defect", "host": "bulk 2H-WSe₂", "formula": "WSe2", "space_group": "P6_3/mmc", "defect": "Re on a site of W next to a vacancy of Se", "symbol": "Re_W–v_Se(+1)", "charge": 1, "series": ["Core-level shifts of Re in bulk 2H-WSe₂", "Core-level shifts of the host's atoms around a guest on a site of W next to a vacancy of Se in bulk 2H-WSe₂"], "method": "Every value is calculated by DFT, and not measured, in the plane-wave PAW program VASP 6.6.1. The cell has 120 sites, on the measured lattice (Schutte et al., Journal of Solid State Chemistry, 1987, doi:10.1016/0022-4596(87)90057-0), with one mean-value k-point, a cutoff of 320 eV and the PAW files Re_pv, Se_GW and W_sv. The start is the lowest state of this charge in an earlier search of many sites, shapes and spins, in r²SCAN and HSE06. Its relaxation is in the meta-GGA r²SCAN, as a closed shell. That state's bonds, charges and core levels are used to choose at most three atoms, within 5.5 Å of the defect. On that structure, r²SCAN, the screened hybrid HSE06 and the GGA PBEsol give each one's binding energy as the difference of two total energies (ΔSCF), without and with a whole core hole. Its electron leaves the cell, the valence electrons relax, and the atoms and the other core electrons are held. The hole has no spin, and there is no spin–orbit coupling. Such an energy holds a constant of the PAW file, so only its shift is given, from a reference in the same supercell. Our own code aligns each cell with the perfect one by its far atoms' core levels, and takes out the potential of a charged defect's images, as Kumagai and Oba's point charges (Phys. Rev. B 89, 195205) in the crystal's calculated static permittivity. Bader charges are from critic2, with the smooth valence density summed in the whole density's basins, so they can differ from all-electron ones. The warm-ups start from neutral atoms' density, which in a charged cell draws a harmless warning from VASP's mixer (BRMIX).", "definitions": "A positive shift is to a higher binding energy. It's that between two peaks of one sample, with one Fermi level, in the limit of few defects. A defect that moves the Fermi level also moves all the peaks together, which isn't counted. A charged defect's own potential is counted, with no screening by free carriers or by a nearby defect of the other sign. The initial-state part is from the Kohn–Sham core level in the ground state, and the screening part is the rest, which is negative where the electrons screen the hole better than at the reference. The final state is the one that an SCF with a closed shell reached, and there are no satellites, widths or intensities. Few atoms lie beside a dilute defect, so a shift doesn't show that its peak could be seen. A small v is a vacancy.", "lab_check": "This method missed its lab check, whose mark was a mean miss of 25%. On 36 shifts of a host's atom with one or two known bonds changed, r²SCAN's mean miss was 0.63 eV, or 56% of the measured shifts' mean size (59% in HSE06 and 52% in PBEsol). Of the 34 that were measured at 0.3 eV or more, it gave 33 the right sign and 1 almost no shift, but it gave the smaller shift of Si–H in silicon the wrong sign. All are lines of O, C, Si, Ge or As, so no metal's line was checked, and none was measured at a lone defect in a bulk crystal. They are of the same bond at a surface, at an interface or in a film, where its strain, screening and charge differ. Our shift was too large in 13 of the 14 where our defect was charged (mostly O–H), and too small in 15 of the 22 where it was neutral. On 6 shifts between two forms of a guest, mostly in heavily doped or implanted samples, r²SCAN's mean miss was 2.55 eV (89%), with every sign right. Most of that miss is from two shifts in SiO₂ between forms of opposite charge, which it made about 2.5 times too large.", "known_error": "In our tests in r²SCAN, a cell about twice as large moved 35 shifts at 16 charged defects by a mean 0.02 eV (1.5% of their mean size) and at most 0.08, and 12 shifts at 6 neutral ones by a mean 0.04 eV (6%) and at most 0.15, at a deep defect in silicon. A cutoff of 600 eV with harder PAW files for the light elements moved 20 shifts by a mean 0.01 eV (0.7%). Like atoms' core levels in the perfect cells differ by up to 0.04 eV, and mostly by under 0.01, so a shift of under 0.1 eV means little. Searching 61 defects again, with three times the random moves, found a lower state at 7 of their 183 stable charges (4%).", "notes": ["Re's PAW file holds its 5s shell frozen. It wasn't tested, but in our tests on gas molecules such files made Hf's, Ta's and Pt's 4f shifts 20, 16 and 3% larger than all-electron ΔSCF's in PySCF."], "lines": [{"line": "Re 4f", "atom": "Re1", "which": "the defect's own Re", "neighbours_in_r²SCAN": "5 Se at 2.47 to 2.51 Å and 2 W at 3.07 Å", "Bader_charge_in_r²SCAN_e": 0.41, "against": "the line of Re_W(+1) in the same crystal", "note": "With the hole the lowest empty level lies only 0.18 eV in r²SCAN and 0.16 eV in PBEsol above the highest filled one, at this k-point. So some charge may have fallen towards that hole, or another final state may lie close by, and this shift is less sure.", "shift_eV": {"r²SCAN": -0.18, "HSE06": -0.13, "PBEsol": -0.18}, "agreement_between_methods": "The three methods agree on the sign. They span 0.05 eV, or 31% of their mean size.", "parts_in_r²SCAN_eV": {"initial_state": -0.07, "screening": -0.11}, "alignment_and_images_included_in_r²SCAN_eV": -0.09, "reference_sites_in_r²SCAN": [{"neighbours": "6 Se at 2.51 Å", "Bader_charge_e": 0.58}]}, {"line": "Se 3d", "atom": "Se5", "which": "the Se whose bonds the defect changes most, or one of several such, which is on or near a site of its own, 2.5 Å from the nearest part of the defect", "neighbours_in_r²SCAN": "1 Re at 2.50 Å and 2 W at 2.52 to 2.53 Å", "Bader_charge_in_r²SCAN_e": -0.42, "against": "the line of Se in the perfect crystal", "shift_eV": {"r²SCAN": 0.61, "HSE06": 0.64, "PBEsol": 0.59}, "agreement_between_methods": "The three methods agree on the sign. They span 0.05 eV, or 8% of their mean size.", "parts_in_r²SCAN_eV": {"initial_state": 0.68, "screening": -0.07}, "alignment_and_images_included_in_r²SCAN_eV": 0.13, "reference_sites_in_r²SCAN": [{"neighbours": "3 W at 2.52 Å", "Bader_charge_e": -0.54}]}, {"line": "W 4f", "atom": "W4", "which": "the W whose bonds the defect changes most, or one of several such, which is on or near a site of its own, 2.5 Å from the nearest part of the defect", "neighbours_in_r²SCAN": "5 Se at 2.49 to 2.53 Å and 1 Re at 3.07 Å", "Bader_charge_in_r²SCAN_e": 0.98, "against": "the line of W in the perfect crystal", "note": "With the hole the lowest empty level lies only 0.17 eV in r²SCAN and 0.15 eV in PBEsol above the highest filled one, at this k-point. So some charge may have fallen towards that hole, or another final state may lie close by, and this shift is less sure.", "shift_eV": {"r²SCAN": 0.5, "HSE06": 0.56, "PBEsol": 0.45}, "agreement_between_methods": "The three methods agree on the sign. They span 0.11 eV, or 22% of their mean size.", "parts_in_r²SCAN_eV": {"initial_state": 0.56, "screening": -0.06}, "alignment_and_images_included_in_r²SCAN_eV": 0.13, "reference_sites_in_r²SCAN": [{"neighbours": "6 Se at 2.52 Å", "Bader_charge_e": 1.08}]}], "structure_in_r²SCAN": {"shape": "One Re lies on a 6-fold site of W, with 5 Se at 2.47 to 2.51 Å and 2 W at 3.07 Å. A 3-fold site of Se is empty, 2.48 Å from the Re.", "largest_force_eV_per_Å": 0.03, "triplet_above_the_closed_shell_at_this_structure_and_k_point_eV": 0.57, "nearest_and_most_shifted_atoms": {"columns": "atom, x, y and z (Å from the defect's middle), Bader charge (e), and initial-state shift (eV; Re 4f, Se 3d and W 4f) from its own site in the perfect crystal, or for one of the defect's own atoms from its reference", "rows": ["Re1 0.003 0.888 -0.865 +0.41 -0.07", "W2 -1.539 -1.764 -0.855 +1.00 +0.56", "Se3 0.006 -0.877 -2.590 -0.43 +0.51", "W4 1.549 -1.768 -0.853 +0.98 +0.56", "Se5 1.607 1.938 -2.470 -0.42 +0.68", "Se6 -1.601 1.943 -2.471 -0.42 +0.67", "Se7 1.573 1.849 0.843 -0.46 +0.57", "Se8 -1.570 1.855 0.839 -0.46 +0.57", "Se9 -1.589 -3.635 0.846 -0.54 +0.35", "Se10 -3.182 -0.882 0.851 -0.54 +0.37", "Se11 1.603 -3.642 0.848 -0.54 +0.35", "Se12 3.189 -0.885 0.855 -0.54 +0.38", "W13 -3.241 0.997 -0.814 +1.10 +0.47", "W14 3.246 0.995 -0.810 +1.10 +0.47", "W15 1.630 3.820 -0.783 +1.09 +0.39", "W16 -1.630 3.827 -0.786 +1.09 +0.40", "Se17 3.262 -0.908 -2.479 -0.50 +0.49"]}, "references": {"Re_W(+1)": "One Re lies on a 6-fold site of W, with 6 Se at 2.51 Å."}, "primitive_cell_Å": ["3.2820 0.0000 0.0000", "-1.6410 2.8423 0.0000", "0.0000 0.0000 12.9600"], "supercell_matrix": [[0, -4, 0], [1, 0, 1], [-5, -3, 0]], "nearest_image_Å": 13.1}, "run_times": ["r²SCAN relaxation in VASP, with core levels and a triplet's single point, 2 runs (119 to 120 atoms): 576 to 588 s each on 16 vCPUs (AMD EPYC, Intel Xeon).", "r²SCAN relaxation of the perfect cell in VASP, with core levels (120 atoms): 341 s on 16 vCPUs (AMD EPYC).", "r²SCAN single point in VASP, and its Bader charges in critic2, 3 runs (119 to 120 atoms): 173 to 231 s each on 16 vCPUs (Intel Xeon).", "r²SCAN single points without a core hole and with each, in VASP, from a semilocal warm-up, 4 runs (119 to 120 atoms): 311 to 691 s each on 16 vCPUs (AMD EPYC, Intel Xeon).", "HSE06 single point without a core hole, in VASP, from a semilocal warm-up, 3 runs (119 to 120 atoms): 939 to 1,504 s each on 16 vCPUs (AMD EPYC, Intel Xeon).", "HSE06 single point with a core hole, in VASP, from a semilocal warm-up, 6 runs (119 to 120 atoms): 812 to 8,829 s each on 16 vCPUs (AMD EPYC, Intel Xeon).", "PBEsol single points without a core hole and with each, in VASP, from a semilocal warm-up, 4 runs (119 to 120 atoms): 219 to 390 s each on 16 vCPUs (AMD EPYC, Intel Xeon).", "PBEsol single point without a core hole, in VASP, from a semilocal warm-up (120 atoms): 109 s on 16 vCPUs (AMD EPYC)."]}